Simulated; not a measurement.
{"material": "Cr₃Si on BAs(110)", "family": "semiconductors under one contact", "design": {"semiconductor": "BAs", "face": "(110)", "contact": "Cr3Si"}, "name": "Cr₃Si on BAs(110)", "semiconductor": "BAs", "semiconductor_face": "(110)", "contact": "Cr3Si", "contact_structure": "A15", "contact_space_group": "Pm-3n", "spin": "none, so any magnetic order is left out", "terminating_element": null, "segregated_element": null, "method": "Periodic cells of alternating semiconductor and contact, each with two interfaces and its own orientation of the contact, which takes the strain. The learned potential PET-MAD chose each cell's endings and arrangement. Our DFT code then relaxed all but the semiconductor's middle in r²SCAN (PAW, 480 eV). A barrier joins r²SCAN's Fermi level to the bulk's HSE06 band edges through the electrostatic potential in that middle, with spin–orbit coupling in the valence edge. It and the interface energy are means of the cell's two interfaces. The interface energy is against the bulk semiconductor and the strained contact, whose strain energy is the learned potential's, at the chemical potentials given, which are in the middle of any range that is left free, and against the pure element for any added atoms. That with no reservoir has each cell at the potentials that favour it least, of those that the two crystals allow. A relaxation has settled once its forces are under 0.12 eV/Å and the next step promises under 0.03 eV, or once they are under 0.35 eV/Å and two steps have gained under 0.03 eV.", "check_against_measurements": {"summary": "The calculated electron barriers were compared with 84 published values, for cleanly laid metals and a few silicides on 16 semiconductors, and their difference between two semiconductors under one contact was 0.42 eV off (root mean square), or 0.38 eV without two partly finished cases. Diamond, SiC, GaN and ZnO were then set aside, as their barriers had been 0.6 to 1.2 eV off in separate checks of changing the contact, and on the other eleven it was 0.30 eV off, against 0.58 eV for predicting none, with barriers that were 0.16 eV too low on average, and nearly 0.4 eV on ZnS, ZnTe and CdTe. The difference between two contacts on one III–V crystal was worse than predicting none, and so was that between two nitrides or other such compounds on Si or Ge. On Ge, counting a later comparison, six of the seven contacts that were calculated under 0.35 eV measure 0.49 to 0.60. The ordered alloys, InAs, GaSb, AlSb, AlP, BP, BAs, BeTe, CdSe, the polar faces of CdS, compound contacts on any of these but Si and Ge, hole barriers, interface energies and the effect of changing the face are unchecked.", "properties": {"electron barrier": {"bar": "missed, with an error in a change of 0.42 eV, against a bar of 0.40 and 1.50 for predicting no change, once two partly finished cases are counted", "least_change_taken_as_resolved": "0.45 eV"}}, "failed": {"a barrier's change between two contacts on one III–V crystal": "an error in a change of 0.22 eV, against a bar of 0.40 and 0.17 for predicting no change", "a barrier's change between two nitrides or other such compounds on Si or Ge": "an error in a change of 0.36 eV, against a bar of 0.40 and 0.26 for predicting no change"}}, "notes": ["arsenic's chemical potential is against its layers as r²SCAN relaxed them, which lie much further apart than in grey arsenic", "every interface is clean and at 0 K; the search lets the outer 3 to 4 Å of each crystal mix, which for a reactive metal can take up most or all of the contact, as that may be only 11 Å thick", "the search is short and can miss the lowest arrangement, and the barriers have no image lowering or band bending", "the k-mesh is shifted to leave out the zone's centre, so states at a band's very edge aren't sampled; a negative barrier means that the Fermi level lies in the band, and its size is rough", "VASP supplied the band edges' small steps from the k-mesh to the true extrema, and the spin–orbit shift"], "electron_barrier_eV": 1.15, "hole_barrier_eV": 0.61, "hse06_band_gap_eV": 1.76, "interface_energy_J_per_m2": 2.14, "interface_energy_with_no_reservoir_J_per_m2": 2.34, "values_are": "means over the cells", "cells_without_a_result": 0, "barrier_standard_error_eV": 0.1, "barrier_standard_error_is": "from the 0.14 eV by which such a contact's cells usually scatter", "chemical_potentials_against_the_elements_eV": {"B": -0.1, "As": -0.1, "Cr": -0.23, "Si": -0.7}, "cells": [{"contact_face": "(100)", "contact_strains_percent": [6.9, 0.7], "area_angstrom2": 64.8, "formula": "As48B46Cr65Si21", "electron_barrier_eV": 1.06, "hole_barrier_eV": 0.7, "interface_energy_J_per_m2": 2.47, "rough_electron_barriers_at_the_semiconductors_upper_and_lower_faces_from_the_field_in_its_middle_eV": [0.94, 1.18], "k_mesh": [4, 4, 1], "largest_force_eV_per_angstrom": 0.113, "relaxation_settled": true, "thickest_mixed_layer_angstrom": 0.6, "contact_atoms": 86, "contact_atoms_over_3.6_angstrom_from_the_semiconductors": 60, "structure_from_the_learned_potential": {"lattice_angstrom": [[-6.769, 0.0, 0.0], [-3.384, -9.573, 0.0], [-0.365, 0.741, 35.836]], "species": ["Cr", "Cr", "Cr", "Cr", "Cr", "Cr", "Si", "Cr", "Si", "Cr", "Cr", "Cr", "Cr", "Si", "Cr", "Cr", "Cr", "Cr", "B", "B", "As", "Cr", "As", "As", "As", "As", "As", "B", "As", "As", "B", "B", "B", "B", "B", "As", "B", "B", "As", "As", "As", "B", "As", "B", "As", "B", "As", "B", "As", "B", "As", "B", "As", "B", "As", "B", "As", "B", "As", "B", "As", "B", "As", "B", "As", "B", "As", "B", "As", "B", "As", "B", "As", "B", "As", "B", "As", "B", "As", "B", "As", "B", "As", "B", "As", "B", "As", "B", "As", "B", "As", "B", "As", "B", "As", "B", "As", "B", "B", "As", "As", "As", "B", "B", "As", "As", "B", "As", "B", "B", "As", "As", "B", "Cr", "Si", "Cr", "Cr", "Cr", "Si", "Cr", "Cr", "Si", "Cr", "Cr", "Cr", "Cr", "Cr", "Si", "Cr", "Cr", "Si", "Cr", "Si", "Cr", "Cr", "Cr", "Cr", "Cr", "Si", "Si", "Si", "Cr", "Cr", "Cr", "Cr", "Cr", "Cr", "Cr", "Cr", "Cr", "Cr", "Cr", "Cr", "Si", "Si", "Si", "Cr", "Cr", "Cr", "Cr", "Cr", "Cr", "Si", "Si", "Si", "Cr", "Cr", "Cr", "Cr", "Cr", "Cr", "Cr", "Cr", "Cr", "Cr", "Cr", "Cr", "Si", "Si", "Si"], "cartesian_positions_angstrom": [[-4.188, -2.767, -14.566], [-4.171, -9.132, -14.552], [-7.536, -5.931, -14.477], [-5.011, -0.357, -13.389], [-1.596, -3.552, -13.292], [-4.988, -6.752, -13.262], [-3.351, -2.006, -12.478], [-0.879, -1.135, -12.413], [-3.359, -8.403, -12.343], [-2.367, -6.004, -12.277], [-5.835, -2.75, -12.323], [-7.521, -7.49, -12.278], [-5.815, -9.218, -12.297], [-6.655, -5.062, -12.263], [-4.238, -4.245, -12.213], [-5.077, -0.337, -11.334], [-4.856, -6.957, -11.064], [-1.712, -3.032, -10.969], [-8.988, -7.806, -10.737], [-4.928, -2.544, -10.337], [-3.352, -5.347, -10.229], [-6.897, -8.355, -10.178], [-6.812, -1.489, -10.146], [-3.164, -1.225, -10.106], [-6.736, -6.006, -10.017], [-4.996, -8.315, -8.57], [-5.039, -3.54, -8.46], [-0.049, -0.127, -8.463], [-1.651, -3.562, -8.434], [-8.6, -8.404, -8.496], [-6.743, -4.746, -8.386], [-6.719, -9.54, -8.397], [-3.336, -4.705, -8.321], [-5.058, -7.189, -6.795], [-5.078, -2.362, -6.766], [-6.753, -6.015, -6.775], [-8.485, -7.172, -6.791], [-1.678, -2.374, -6.755], [-3.393, -5.986, -6.746], [-3.376, -1.176, -6.747], [-6.777, -1.202, -6.73], [-6.768, -4.798, -5.081], [-8.462, -8.372, -5.085], [-3.385, -4.789, -5.067], [-5.07, -8.372, -5.084], [-3.381, 0.016, -5.065], [-5.074, -3.59, -5.083], [-6.767, 0.008, -5.065], [-1.694, -3.594, -5.077], [-5.077, -2.393, -3.384], [-6.769, -5.983, -3.384], [-1.692, -2.393, -3.384], [-3.384, -5.983, -3.384], [-5.077, -7.18, -3.384], [-3.384, -1.197, -3.384], [-8.461, -7.18, -3.384], [-6.769, -1.197, -3.384], [-3.384, 0.0, -1.692], [-5.077, -3.59, -1.692], [-6.769, 0.0, -1.692], [-1.692, -3.59, -1.692], [-3.384, -4.786, -1.692], [-5.077, -8.376, -1.692], [-6.769, -4.786, -1.692], [-8.461, -8.376, -1.692], [-5.077, -7.18, 0.0], [-3.384, -1.197, 0.0], [-8.461, -7.18, 0.0], [-6.769, -1.197, 0.0], [-1.692, -2.393, 0.0], [-3.384, -5.983, 0.0], [-5.077, -2.393, 0.0], [-6.769, -5.983, 0.0], [-3.384, -4.786, 1.692], [-5.077, -8.376, 1.692], [-6.769, -4.786, 1.692], [-8.461, -8.376, 1.692], [-6.769, 0.0, 1.692], [-1.692, -3.59, 1.692], [-3.384, 0.0, 1.692], [-5.077, -3.59, 1.692], [-1.692, -2.393, 3.384], [-3.384, -5.983, 3.384], [-5.077, -2.393, 3.384], [-6.769, -5.983, 3.384], [-8.461, -7.18, 3.384], [-6.769, -1.197, 3.384], [-5.077, -7.18, 3.384], [-3.384, -1.197, 3.384], [-6.786, -0.001, 5.085], [-1.686, -3.587, 5.108], [-3.387, 0.008, 5.087], [-5.064, -3.594, 5.037], [-6.761, -4.782, 5.068], [-8.479, -8.383, 5.083], [-3.377, -4.783, 5.068], [-5.083, -8.381, 5.049], [-5.074, -2.337, 6.643], [-5.054, -7.155, 6.716], [-6.817, -6.022, 6.752], [-3.384, -5.961, 6.77], [-3.364, -1.19, 6.793], [-1.7, -2.373, 6.808], [-8.473, -7.204, 6.785], [-6.755, -1.18, 6.805], [-5.279, -3.46, 8.302], [-6.891, -4.753, 8.339], [-4.94, -8.444, 8.375], [-3.555, -4.782, 8.484], [-3.309, -0.064, 8.507], [-8.336, -8.342, 8.539], [-1.841, -3.552, 8.623], [-6.579, -0.145, 8.637], [-5.307, -5.902, 9.318], [-3.64, -1.202, 10.287], [-6.105, -1.963, 10.36], [-6.275, -8.372, 10.377], [-1.144, -0.375, 10.409], [-7.018, -4.485, 10.463], [-2.828, -5.25, 10.466], [-8.041, -6.809, 10.497], [-3.69, -7.537, 10.509], [-4.513, -3.564, 10.53], [-1.918, -2.779, 11.1], [-8.786, -9.206, 11.356], [-5.361, -5.994, 11.391], [-2.821, -0.411, 12.508], [-7.074, -1.245, 12.51], [-4.511, -2.031, 12.519], [-6.171, -3.604, 12.566], [-7.05, -7.592, 12.562], [-4.555, -8.413, 12.571], [-3.625, -4.404, 12.6], [-7.904, -5.204, 12.6], [-2.808, -6.781, 12.629], [-8.763, -9.201, 13.536], [-5.37, -5.994, 13.744], [-1.966, -2.798, 13.586], [-3.663, -7.625, 14.767], [-7.071, -4.378, 14.762], [-3.674, -1.209, 14.718], [-7.923, -6.792, 14.757], [-4.531, -3.587, 14.75], [-1.15, -0.415, 14.718], [-2.814, -5.21, 14.772], [-6.19, -2.004, 14.725], [-6.212, -8.41, 14.746], [-8.745, -9.201, 15.839], [-5.369, -5.998, 15.795], [-1.986, -2.8, 15.811], [-2.816, -6.782, 16.945], [-6.2, -3.59, 16.946], [-2.812, -0.407, 16.92], [-7.058, -7.59, 16.942], [-3.677, -4.402, 16.956], [-7.058, -1.212, 16.922], [-4.538, -8.406, 16.942], [-7.92, -5.207, 16.953], [-4.532, -2.023, 16.923], [-8.752, -9.193, 18.05], [-5.37, -5.994, 18.097], [-1.98, -2.816, 18.047], [-3.673, -7.582, 19.126], [-7.064, -4.401, 19.145], [-3.665, -1.226, 19.102], [-7.912, -6.788, 19.149], [-4.528, -3.607, 19.159], [-1.146, -0.41, 19.12], [-2.822, -5.197, 19.17], [-6.211, -2.018, 19.126], [-6.209, -8.394, 19.135], [-8.749, -9.191, 20.162], [-5.363, -5.987, 20.226], [-1.989, -2.825, 20.253], [-2.822, -6.79, 21.339], [-6.207, -3.601, 21.339], [-2.824, -0.413, 21.262], [-7.042, -7.584, 21.356], [-3.682, -4.399, 21.424], [-7.072, -1.22, 21.314]]}, "structure_relaxed_in_r2scan": {"lattice_angstrom": [[-6.769, 0.0, 0.0], [-3.384, -9.573, 0.0], [-0.427, 0.82, 35.935]], "species": ["Cr", "Cr", "Cr", "Cr", "Cr", "Cr", "Si", "Cr", "Si", "Cr", "Cr", "Cr", "Cr", "Si", "Cr", "Cr", "Cr", "Cr", "B", "B", "As", "Cr", "As", "As", "As", "As", "As", "B", "As", "As", "B", "B", "B", "B", "B", "As", "B", "B", "As", "As", "As", "B", "As", "B", "As", "B", "As", "B", "As", "B", "As", "B", "As", "B", "As", "B", "As", "B", "As", "B", "As", "B", "As", "B", "As", "B", "As", "B", "As", "B", "As", "B", "As", "B", "As", "B", "As", "B", "As", "B", "As", "B", "As", "B", "As", "B", "As", "B", "As", "B", "As", "B", "As", "B", "As", "B", "As", "B", "B", "As", "As", "As", "B", "B", "As", "As", "B", "As", "B", "B", "As", "As", "B", "Cr", "Si", "Cr", "Cr", "Cr", "Si", "Cr", "Cr", "Si", "Cr", "Cr", "Cr", "Cr", "Cr", "Si", "Cr", "Cr", "Si", "Cr", "Si", "Cr", "Cr", "Cr", "Cr", "Cr", "Si", "Si", "Si", "Cr", "Cr", "Cr", "Cr", "Cr", "Cr", "Cr", "Cr", "Cr", "Cr", "Cr", "Cr", "Si", "Si", "Si", "Cr", "Cr", "Cr", "Cr", "Cr", "Cr", "Si", "Si", "Si", "Cr", "Cr", "Cr", "Cr", "Cr", "Cr", "Cr", "Cr", "Cr", "Cr", "Cr", "Cr", "Si", "Si", "Si"], "cartesian_positions_angstrom": [[-4.13, -2.854, -14.617], [-4.106, -9.209, -14.591], [-7.462, -6.03, -14.512], [-4.955, -0.447, -13.497], [-1.526, -3.638, -13.309], [-4.994, -6.839, -13.306], [-3.292, -2.085, -12.532], [-0.739, -1.248, -12.467], [-3.338, -8.455, -12.339], [-2.262, -6.114, -12.18], [-5.778, -2.816, -12.393], [-7.499, -7.642, -12.437], [-5.813, -9.317, -12.316], [-6.582, -5.134, -12.317], [-4.179, -4.335, -12.233], [-5.033, -0.47, -11.42], [-5.065, -7.03, -11.125], [-1.62, -2.883, -11.004], [-8.741, -8.057, -10.829], [-4.948, -2.54, -10.372], [-3.534, -5.5, -10.234], [-6.816, -8.418, -10.193], [-6.774, -1.391, -10.1], [-3.194, -1.252, -10.067], [-7.049, -6.036, -10.104], [-5.013, -8.327, -8.511], [-5.083, -3.565, -8.5], [-0.047, -0.091, -8.437], [-1.682, -3.572, -8.494], [-8.533, -8.447, -8.454], [-6.799, -4.774, -8.449], [-6.723, -9.555, -8.34], [-3.371, -4.726, -8.377], [-5.064, -7.183, -6.782], [-5.098, -2.386, -6.78], [-6.759, -5.997, -6.789], [-8.47, -7.176, -6.794], [-1.687, -2.407, -6.774], [-3.392, -5.98, -6.759], [-3.381, -1.22, -6.734], [-6.788, -1.212, -6.732], [-6.772, -4.8, -5.087], [-8.462, -8.372, -5.083], [-3.386, -4.79, -5.073], [-5.077, -8.376, -5.08], [-3.386, 0.004, -5.069], [-5.081, -3.598, -5.083], [-6.77, 0.005, -5.067], [-1.695, -3.6, -5.078], [-5.077, -2.393, -3.384], [-6.769, -5.983, -3.384], [-1.692, -2.393, -3.384], [-3.384, -5.983, -3.384], [-5.077, -7.18, -3.384], [-3.384, -1.197, -3.384], [-8.461, -7.18, -3.384], [-6.769, -1.197, -3.384], [-3.384, 0.0, -1.692], [-5.077, -3.59, -1.692], [-6.769, 0.0, -1.692], [-1.692, -3.59, -1.692], [-3.384, -4.786, -1.692], [-5.077, -8.376, -1.692], [-6.769, -4.786, -1.692], [-8.461, -8.376, -1.692], [-5.077, -7.18, 0.0], [-3.384, -1.197, 0.0], [-8.461, -7.18, 0.0], [-6.769, -1.197, 0.0], [-1.692, -2.393, 0.0], [-3.384, -5.983, 0.0], [-5.077, -2.393, 0.0], [-6.769, -5.983, 0.0], [-3.384, -4.786, 1.692], [-5.077, -8.376, 1.692], [-6.769, -4.786, 1.692], [-8.461, -8.376, 1.692], [-6.769, 0.0, 1.692], [-1.692, -3.59, 1.692], [-3.384, 0.0, 1.692], [-5.077, -3.59, 1.692], [-1.692, -2.393, 3.384], [-3.384, -5.983, 3.384], [-5.077, -2.393, 3.384], [-6.769, -5.983, 3.384], [-8.461, -7.18, 3.384], [-6.769, -1.197, 3.384], [-5.077, -7.18, 3.384], [-3.384, -1.197, 3.384], [-6.788, -0.004, 5.089], [-1.683, -3.588, 5.103], [-3.38, 0.005, 5.097], [-5.064, -3.601, 5.044], [-6.764, -4.792, 5.07], [-8.476, -8.387, 5.087], [-3.37, -4.789, 5.073], [-5.08, -8.37, 5.066], [-5.074, -2.354, 6.655], [-5.054, -7.149, 6.737], [-6.814, -6.018, 6.75], [-3.378, -5.959, 6.784], [-3.37, -1.202, 6.803], [-1.701, -2.384, 6.807], [-8.466, -7.21, 6.786], [-6.751, -1.191, 6.808], [-5.286, -3.478, 8.325], [-6.904, -4.792, 8.362], [-4.927, -8.471, 8.366], [-3.562, -4.779, 8.487], [-3.274, -0.068, 8.523], [-8.328, -8.342, 8.559], [-1.807, -3.549, 8.628], [-6.546, -0.19, 8.672], [-5.324, -5.859, 9.441], [-3.659, -1.235, 10.338], [-6.126, -1.926, 10.363], [-6.273, -8.4, 10.386], [-1.16, -0.4, 10.438], [-7.03, -4.48, 10.537], [-2.785, -5.277, 10.451], [-8.078, -6.803, 10.517], [-3.733, -7.544, 10.578], [-4.558, -3.593, 10.566], [-1.925, -2.791, 11.167], [-8.8, -9.21, 11.368], [-5.37, -5.991, 11.485], [-2.837, -0.442, 12.557], [-7.069, -1.252, 12.547], [-4.53, -2.044, 12.576], [-6.148, -3.631, 12.643], [-7.075, -7.614, 12.592], [-4.577, -8.419, 12.641], [-3.599, -4.418, 12.616], [-7.897, -5.218, 12.662], [-2.82, -6.799, 12.696], [-8.769, -9.213, 13.58], [-5.378, -5.998, 13.751], [-1.962, -2.814, 13.597], [-3.671, -7.626, 14.821], [-7.085, -4.391, 14.822], [-3.666, -1.227, 14.755], [-7.904, -6.821, 14.812], [-4.509, -3.62, 14.792], [-1.125, -0.431, 14.762], [-2.837, -5.21, 14.823], [-6.213, -2.006, 14.778], [-6.24, -8.406, 14.792], [-8.748, -9.215, 15.855], [-5.366, -6.01, 15.875], [-1.987, -2.805, 15.863], [-2.823, -6.802, 16.995], [-6.208, -3.618, 16.999], [-2.834, -0.431, 16.968], [-7.063, -7.604, 16.996], [-3.67, -4.406, 17.011], [-7.07, -1.225, 16.966], [-4.535, -8.4, 16.984], [-7.908, -5.207, 17.007], [-4.521, -2.02, 16.972], [-8.754, -9.21, 18.068], [-5.376, -5.993, 18.136], [-1.971, -2.823, 18.093], [-3.677, -7.595, 19.17], [-7.076, -4.406, 19.208], [-3.66, -1.236, 19.149], [-7.906, -6.8, 19.195], [-4.51, -3.624, 19.224], [-1.133, -0.428, 19.16], [-2.84, -5.196, 19.228], [-6.222, -2.024, 19.165], [-6.22, -8.401, 19.172], [-8.756, -9.196, 20.229], [-5.349, -5.993, 20.301], [-2.013, -2.835, 20.346], [-2.824, -6.816, 21.387], [-6.187, -3.622, 21.383], [-2.806, -0.423, 21.314], [-7.018, -7.611, 21.38], [-3.656, -4.433, 21.538], [-7.08, -1.242, 21.344]]}}, {"contact_face": "(110)", "contact_strains_percent": [6.9, 6.9], "area_angstrom2": 64.8, "formula": "As52B50Cr58Si16", "electron_barrier_eV": 1.24, "hole_barrier_eV": 0.52, "interface_energy_J_per_m2": 1.8, "k_mesh": [4, 4, 1], "largest_force_eV_per_angstrom": 0.033, "relaxation_settled": true, "thickest_mixed_layer_angstrom": 1.0, "contact_atoms": 74, "contact_atoms_over_3.6_angstrom_from_the_semiconductors": 42, "structure_from_the_learned_potential": {"lattice_angstrom": [[6.769, 4.786, 0.0], [-6.769, 4.786, 0.0], [-3.391, -2.398, 35.777]], "species": ["Cr", "Cr", "Cr", "Cr", "Si", "Si", "Si", "Si", "Cr", "Cr", "Cr", "Cr", "Cr", "Cr", "Cr", "Cr", "B", "Cr", "As", "Cr", "As", "As", "As", "B", "Cr", "B", "As", "B", "As", "B", "As", "B", "B", "As", "As", "As", "B", "B", "B", "As", "B", "As", "B", "As", "B", "As", "B", "As", "B", "As", "B", "As", "B", "As", "B", "As", "B", "As", "B", "As", "B", "As", "B", "As", "B", "As", "B", "As", "B", "As", "B", "As", "B", "As", "B", "As", "B", "As", "B", "As", "B", "As", "B", "As", "B", "As", "B", "As", "B", "As", "B", "As", "B", "As", "B", "As", "B", "As", "As", "As", "B", "B", "B", "B", "As", "As", "As", "B", "B", "As", "B", "As", "B", "As", "B", "B", "As", "Cr", "As", "As", "As", "Cr", "Cr", "B", "Cr", "Cr", "Cr", "Cr", "Cr", "Cr", "Cr", "Cr", "Si", "Si", "Si", "Si", "Cr", "Cr", "Cr", "Cr", "Cr", "Cr", "Cr", "Cr", "Cr", "Cr", "Cr", "Cr", "Si", "Si", "Si", "Si", "Cr", "Cr", "Cr", "Cr", "Cr", "Cr", "Cr", "Cr", "Cr", "Cr", "Cr", "Cr", "Si", "Si", "Si", "Si", "Cr", "Cr", "Cr", "Cr", "Cr", "Cr", "Cr", "Cr"], "cartesian_positions_angstrom": [[-2.218, 6.329, -14.037], [-2.237, 1.564, -14.006], [-0.437, 3.956, -14.036], [-0.46, 8.767, -14.011], [-3.054, 3.95, -13.456], [3.659, 3.972, -13.364], [0.348, 1.572, -13.313], [0.294, 6.381, -13.27], [-3.989, 6.217, -12.654], [1.167, 8.721, -12.434], [2.742, 6.432, -12.392], [1.268, 3.895, -12.303], [-1.377, 2.834, -11.973], [5.403, 5.252, -11.876], [-1.43, 5.207, -11.848], [-1.74, 7.645, -11.784], [2.867, 2.855, -11.23], [1.006, 1.723, -10.947], [-3.463, 3.707, -10.994], [0.789, 6.418, -10.927], [3.376, 4.694, -10.631], [-0.041, 8.62, -10.256], [-0.02, 3.852, -10.216], [-1.028, 1.875, -10.221], [-3.262, 5.894, -10.194], [-1.248, 6.566, -10.179], [1.616, 1.226, -8.519], [3.367, 4.953, -8.516], [1.622, 6.063, -8.508], [-3.394, 4.874, -8.385], [-1.636, 1.229, -8.401], [-0.016, 9.503, -8.372], [0.033, 4.723, -8.338], [-1.626, 5.949, -8.289], [3.38, 3.615, -6.87], [-3.393, 3.576, -6.802], [1.701, 2.401, -6.788], [1.671, 7.184, -6.768], [-1.675, 2.408, -6.733], [0.01, 8.361, -6.71], [-1.694, 7.229, -6.709], [0.019, 3.553, -6.701], [-3.386, 4.779, -5.081], [1.7, 5.984, -5.081], [0.008, 0.017, -5.063], [-1.702, 5.984, -5.058], [0.007, 4.795, -5.062], [-1.7, 1.193, -5.067], [3.379, 4.778, -5.111], [-5.058, 5.988, -5.087], [-1.692, 7.18, -3.384], [-3.384, 3.59, -3.384], [1.692, 2.393, -3.384], [0.0, 8.376, -3.384], [1.692, 7.18, -3.384], [0.0, 3.59, -3.384], [-1.692, 2.393, -3.384], [3.384, 3.59, -3.384], [-6.769, 4.786, -1.692], [-1.692, 5.983, -1.692], [3.384, 4.786, -1.692], [-5.077, 5.983, -1.692], [-3.384, 4.786, -1.692], [1.692, 5.983, -1.692], [0.0, 4.786, -1.692], [-1.692, 1.197, -1.692], [1.692, 2.393, 0.0], [0.0, 8.376, 0.0], [-1.692, 2.393, 0.0], [3.384, 3.59, 0.0], [-1.692, 7.18, 0.0], [-3.384, 3.59, 0.0], [1.692, 7.18, 0.0], [0.0, 3.59, 0.0], [3.384, 4.786, 1.692], [-5.077, 5.983, 1.692], [0.0, 4.786, 1.692], [-1.692, 1.197, 1.692], [-6.769, 4.786, 1.692], [-1.692, 5.983, 1.692], [-3.384, 4.786, 1.692], [1.692, 5.983, 1.692], [-1.692, 2.393, 3.384], [3.384, 3.59, 3.384], [1.692, 7.18, 3.384], [0.0, 3.59, 3.384], [1.692, 2.393, 3.384], [0.0, 8.376, 3.384], [-1.692, 7.18, 3.384], [-3.384, 3.59, 3.384], [-0.009, 4.776, 5.112], [-1.677, 1.2, 5.086], [-3.382, 4.793, 5.062], [1.681, 5.977, 5.067], [3.389, 4.801, 5.064], [-5.09, 5.982, 5.058], [-0.004, -0.01, 5.081], [-1.688, 5.982, 5.082], [-3.373, 3.55, 6.701], [3.389, 3.572, 6.71], [1.686, 2.439, 6.711], [1.704, 7.191, 6.734], [-1.72, 7.18, 6.77], [-1.69, 2.398, 6.787], [-0.013, 8.359, 6.8], [-0.01, 3.611, 6.87], [-5.016, 5.946, 8.292], [-3.36, 4.717, 8.337], [3.359, 4.714, 8.372], [1.739, 6.012, 8.403], [-0.018, 0.09, 8.38], [-1.771, 6.058, 8.511], [-0.027, 4.948, 8.517], [4.992, 6.009, 8.517], [2.134, 1.781, 10.182], [2.345, 6.664, 10.221], [-3.421, 3.842, 10.215], [0.116, 1.106, 10.19], [3.327, 3.832, 10.258], [-0.021, 4.686, 10.631], [-0.098, 8.5, 11.003], [-2.596, 6.426, 10.933], [-2.388, 1.713, 10.952], [-0.529, 2.848, 11.236], [1.63, 2.853, 11.788], [-4.824, 5.203, 11.851], [2.005, 5.25, 11.877], [1.989, 7.615, 11.977], [-2.127, 3.89, 12.298], [-0.654, 6.423, 12.4], [4.534, 3.923, 12.434], [-0.618, 1.418, 12.653], [-3.104, 6.371, 13.276], [3.718, 6.352, 13.317], [0.26, 3.967, 13.364], [0.316, 8.731, 13.461], [2.909, 3.972, 14.012], [-3.835, 3.95, 14.04], [1.133, 6.342, 14.007], [1.153, 1.535, 14.046], [-1.377, 2.734, 14.837], [-1.392, 7.51, 14.811], [5.383, 5.147, 14.858], [-1.378, 5.169, 14.784], [-3.903, 6.351, 15.607], [2.848, 6.338, 15.609], [1.175, 3.951, 15.634], [1.232, 8.74, 15.662], [-3.031, 3.959, 16.359], [3.704, 3.942, 16.351], [0.335, 1.555, 16.374], [0.324, 6.345, 16.343], [4.557, 6.34, 17.101], [-2.206, 6.34, 17.093], [-0.505, 3.952, 17.098], [-0.525, 8.731, 17.123], [2.04, 7.538, 17.888], [2.031, 2.754, 17.895], [2.031, 5.145, 17.885], [-4.728, 5.15, 17.894], [-0.512, 1.556, 18.687], [-0.518, 6.342, 18.654], [-2.21, 3.95, 18.694], [4.566, 3.951, 18.669], [0.344, 8.736, 19.412], [0.322, 3.952, 19.429], [3.733, 6.348, 19.423], [-3.054, 6.34, 19.423], [1.227, 6.342, 20.115], [1.185, 1.558, 20.148], [-3.888, 3.958, 20.173], [2.846, 3.944, 20.175], [-1.381, 7.537, 20.924], [-1.374, 2.776, 20.998], [-1.384, 5.12, 20.969], [5.397, 5.13, 20.944]]}, "structure_relaxed_in_r2scan": {"lattice_angstrom": [[6.769, 4.786, 0.0], [-6.769, 4.786, 0.0], [-3.412, -2.429, 35.746]], "species": ["Cr", "Cr", "Cr", "Cr", "Si", "Si", "Si", "Si", "Cr", "Cr", "Cr", "Cr", "Cr", "Cr", "Cr", "Cr", "B", "Cr", "As", "Cr", "As", "As", "As", "B", "Cr", "B", "As", "B", "As", "B", "As", "B", "B", "As", "As", "As", "B", "B", "B", "As", "B", "As", "B", "As", "B", "As", "B", "As", "B", "As", "B", "As", "B", "As", "B", "As", "B", "As", "B", "As", "B", "As", "B", "As", "B", "As", "B", "As", "B", "As", "B", "As", "B", "As", "B", "As", "B", "As", "B", "As", "B", "As", "B", "As", "B", "As", "B", "As", "B", "As", "B", "As", "B", "As", "B", "As", "B", "As", "As", "As", "B", "B", "B", "B", "As", "As", "As", "B", "B", "As", "B", "As", "B", "As", "B", "B", "As", "Cr", "As", "As", "As", "Cr", "Cr", "B", "Cr", "Cr", "Cr", "Cr", "Cr", "Cr", "Cr", "Cr", "Si", "Si", "Si", "Si", "Cr", "Cr", "Cr", "Cr", "Cr", "Cr", "Cr", "Cr", "Cr", "Cr", "Cr", "Cr", "Si", "Si", "Si", "Si", "Cr", "Cr", "Cr", "Cr", "Cr", "Cr", "Cr", "Cr", "Cr", "Cr", "Cr", "Cr", "Si", "Si", "Si", "Si", "Cr", "Cr", "Cr", "Cr", "Cr", "Cr", "Cr", "Cr"], "cartesian_positions_angstrom": [[-2.127, 6.435, -14.046], [-2.185, 1.628, -14.031], [-0.417, 4.051, -14.074], [-0.394, 8.858, -14.026], [-3.0, 4.036, -13.417], [3.719, 4.062, -13.376], [0.4, 1.676, -13.318], [0.377, 6.477, -13.281], [-3.937, 6.336, -12.719], [1.238, 8.87, -12.413], [2.82, 6.488, -12.407], [1.379, 3.994, -12.284], [-1.295, 2.88, -11.948], [5.463, 5.301, -11.867], [-1.326, 5.259, -11.853], [-1.723, 7.688, -11.756], [2.905, 2.868, -11.186], [1.072, 1.733, -10.917], [-3.365, 3.654, -10.949], [0.757, 6.411, -10.917], [3.409, 4.738, -10.646], [0.012, 8.641, -10.26], [0.062, 3.885, -10.206], [-0.991, 1.864, -10.216], [-3.276, 5.848, -10.218], [-1.267, 6.59, -10.162], [1.613, 1.222, -8.506], [3.367, 4.961, -8.526], [1.618, 6.056, -8.491], [-3.386, 4.851, -8.41], [-1.624, 1.222, -8.397], [-0.002, 9.505, -8.359], [0.04, 4.725, -8.311], [-1.616, 5.942, -8.297], [3.379, 3.618, -6.87], [-3.391, 3.582, -6.797], [1.705, 2.395, -6.785], [1.676, 7.185, -6.761], [-1.675, 2.411, -6.73], [0.007, 8.358, -6.705], [-1.696, 7.223, -6.714], [0.02, 3.553, -6.691], [-3.384, 4.778, -5.082], [1.702, 5.983, -5.08], [0.005, 0.017, -5.059], [-1.704, 5.984, -5.06], [0.006, 4.8, -5.054], [-1.702, 1.191, -5.068], [3.381, 4.776, -5.106], [-5.059, 5.984, -5.086], [-1.692, 7.18, -3.384], [-3.384, 3.59, -3.384], [1.692, 2.393, -3.384], [0.0, 8.376, -3.384], [1.692, 7.18, -3.384], [0.0, 3.59, -3.384], [-1.692, 2.393, -3.384], [3.384, 3.59, -3.384], [-6.769, 4.786, -1.692], [-1.692, 5.983, -1.692], [3.384, 4.786, -1.692], [-5.077, 5.983, -1.692], [-3.384, 4.786, -1.692], [1.692, 5.983, -1.692], [0.0, 4.786, -1.692], [-1.692, 1.197, -1.692], [1.692, 2.393, 0.0], [0.0, 8.376, 0.0], [-1.692, 2.393, 0.0], [3.384, 3.59, 0.0], [-1.692, 7.18, 0.0], [-3.384, 3.59, 0.0], [1.692, 7.18, 0.0], [0.0, 3.59, 0.0], [3.384, 4.786, 1.692], [-5.077, 5.983, 1.692], [0.0, 4.786, 1.692], [-1.692, 1.197, 1.692], [-6.769, 4.786, 1.692], [-1.692, 5.983, 1.692], [-3.384, 4.786, 1.692], [1.692, 5.983, 1.692], [-1.692, 2.393, 3.384], [3.384, 3.59, 3.384], [1.692, 7.18, 3.384], [0.0, 3.59, 3.384], [1.692, 2.393, 3.384], [0.0, 8.376, 3.384], [-1.692, 7.18, 3.384], [-3.384, 3.59, 3.384], [-0.007, 4.774, 5.106], [-1.677, 1.196, 5.086], [-3.381, 4.798, 5.054], [1.679, 5.975, 5.068], [3.387, 4.802, 5.059], [-5.09, 5.982, 5.059], [-0.002, -0.01, 5.082], [-1.685, 5.981, 5.08], [-3.368, 3.549, 6.691], [3.388, 3.568, 6.704], [1.685, 2.433, 6.714], [1.705, 7.193, 6.731], [-1.712, 7.182, 6.762], [-1.685, 2.39, 6.785], [-0.01, 8.365, 6.796], [-0.01, 3.612, 6.868], [-5.004, 5.938, 8.297], [-3.35, 4.719, 8.312], [3.376, 4.713, 8.359], [1.752, 6.002, 8.397], [-0.006, 0.061, 8.407], [-1.771, 6.05, 8.492], [-0.024, 4.952, 8.524], [4.992, 6.003, 8.507], [2.114, 1.793, 10.165], [2.38, 6.64, 10.217], [-3.339, 3.874, 10.208], [0.103, 1.053, 10.216], [3.383, 3.845, 10.261], [0.009, 4.722, 10.643], [-0.002, 8.433, 10.951], [-2.627, 6.404, 10.918], [-2.327, 1.716, 10.918], [-0.492, 2.853, 11.188], [1.655, 2.884, 11.762], [-4.732, 5.242, 11.852], [2.058, 5.287, 11.869], [2.069, 7.651, 11.948], [-2.026, 3.971, 12.283], [-0.588, 6.468, 12.407], [4.6, 4.066, 12.419], [-0.571, 1.529, 12.716], [-3.031, 6.452, 13.281], [3.764, 6.442, 13.319], [0.311, 4.04, 13.377], [0.357, 8.801, 13.418], [2.97, 4.044, 14.026], [-3.827, 4.029, 14.078], [1.18, 6.393, 14.033], [1.237, 1.624, 14.048], [-1.343, 2.811, 14.831], [-1.328, 7.599, 14.808], [5.417, 5.198, 14.847], [-1.342, 5.218, 14.786], [-3.855, 6.412, 15.596], [2.883, 6.4, 15.589], [1.23, 4.015, 15.618], [1.288, 8.793, 15.619], [-2.987, 4.008, 16.362], [3.748, 3.999, 16.346], [0.366, 1.611, 16.351], [0.367, 6.405, 16.34], [4.611, 6.388, 17.11], [-2.147, 6.4, 17.101], [-0.473, 4.005, 17.099], [-0.495, 8.787, 17.11], [2.072, 7.594, 17.879], [2.065, 2.8, 17.873], [2.063, 5.197, 17.871], [-4.696, 5.199, 17.872], [-0.484, 1.612, 18.65], [-0.49, 6.392, 18.634], [-2.155, 4.003, 18.657], [4.614, 3.993, 18.628], [0.369, 8.79, 19.398], [0.36, 4.006, 19.405], [3.769, 6.395, 19.39], [-3.012, 6.391, 19.398], [1.278, 6.394, 20.123], [1.234, 1.617, 20.133], [-3.854, 4.016, 20.152], [2.88, 3.996, 20.158], [-1.349, 7.584, 20.906], [-1.345, 2.811, 20.96], [-1.332, 5.198, 20.94], [5.419, 5.2, 20.914]]}}], "notes_on_the_results": {"notes": ["the search could add or remove atoms at the chemical potentials given, as if from a reservoir, and the interface energy includes what that gained; had the two crystals been their only source, with pure elements left over, the same cells would give 2.34 J/m², or less if those elements reacted in turn"]}, "run_times": ["structure search with the learned potential PET-MAD, 2 runs (176 to 180 atoms): 1,004 to 1,089 s each on 16 vCPUs (AMD EPYC).", "r²SCAN relaxation in our DFT code, 2 runs (176 to 180 atoms): 274 to 329 s each on 16 vCPUs (AMD EPYC).", "r²SCAN single point in our DFT code (180 atoms): 2,216 s on 16 vCPUs (AMD EPYC).", "r²SCAN single point in our DFT code (176 atoms): 326 s on 16 vCPUs (AMD EPYC)."]}